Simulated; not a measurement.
{"formula": "HoRh2", "space_group": "Fd-3m", "property": "relaxed structure and ground state", "method": {"name": "SCAN", "program": "VASP 6.6.1", "in_general": "The crystal is relaxed with density functional theory in VASP, a plane-wave PAW code, using SCAN, a meta-GGA functional, with spin. DFT starts from a learned potential's guess (PET-MAD or PET-OMat) where that lies near the starting structure, and from the starting structure too where the guess goes far. A few collinear magnetic orders are tried wherever a moment survives, and the relaxation keeps the starting symmetry unless such an order lowers it. All this is at 0 K, for perfectly ordered crystals, without zero-point energy, spin–orbit coupling, a Hubbard U or long-range dispersion forces. VASP gives the energies, forces and stresses, and our own optimiser moves the atoms and the cell, with the stress corrected for the finite cutoff.", "caveats": ["Holding 4f in the core can leave false steps in formation energy against La and Lu, which keep it in the valence. We haven't measured them in SCAN. A frozen 4f shell overstates the lanthanides' contraction. In our r²SCAN tests against measured cells, insulators' volumes were typically 2% too large with Pr or Nd and 1 to 2% too small with Dy to Tm, against 0.5% too large with Y, La or Lu.", "Our PAW files hold the 4f electrons of Ho in the core, as those of a trivalent ion, so its 4f moments and levels are left out unless a method treats that shell by name."]}, "notes": ["Ho is calculated as trivalent, with its 4f electrons held in the core, so their moment and levels are left out.", "Holding 4f in the core can leave false steps in formation energy against La and Lu, which keep it in the valence. We haven't measured them in SCAN. A frozen 4f shell overstates the lanthanides' contraction. In our r²SCAN tests against measured cells, insulators' volumes were typically 2% too large with Pr or Nd and 1 to 2% too small with Dy to Tm, against 0.5% too large with Y, La or Lu."], "structure": {"origin_choice": 2, "cell": {"a": 7.42}, "sites": [["Ho", "8a", 0.125, 0.125, 0.125], ["Rh", "16d", 0.5, 0.5, 0.5]], "relaxed_in": "SCAN", "starting_structure": "a measured one from the Crystallography Open Database", "before_relaxation": {"space_group": "Fd-3m", "origin_choice": 2, "cell": {"a": 7.425}, "sites": [["Ho", "8a", 0.125, 0.125, 0.125], ["Rh", "16d", 0.5, 0.5, 0.5]]}}, "values": {"volume_Å3_per_atom": 17.02, "density_g_per_cm3": 12.06, "formation_energy_eV_per_atom": -0.847, "band_gap_eV": 0.0, "magnetic_order_without_4f_moments": "none"}, "measured": ["Measured at an unlisted temperature: a = 7.425 Å (Loebich and Raub, Journal of the Less-Common Metals 46, 1, 1976; COD 1522391). The relaxed volume is 0.2% smaller."], "notes_on_the_results": {"notes": ["Relaxed HoRh₂: space group Fd-3m, 6 atoms in the primitive cell, 17.02 Å³ per atom, 12.06 g/cm³", "Neighbours: Ho has 12 Rh at 3.08 Å and 4 Ho at 3.21 Å. Rh has 6 Rh at 2.62 Å and 6 Ho at 3.08 Å [icosahedron].", "Formation energy: −0.847 eV per atom, from hcp Ho (space group P6_3/mmc, with weak ferromagnetic 5d moments in SCAN) and fcc Rh (space group Fm-3m).", "Magnetism: no moments. No lower state came from starting with parallel spins. Ho's 4f moment is left out, since its 4f electrons are held in the core.", "Band gap (SCAN): none, so it is a metal. The density of states at the Fermi level, averaged over about 0.1 eV, is 0.47 per eV per atom."]}, "run_times": {"this_calculation": ["VASP, SCAN single point, 4 runs (6 atoms): from 65 s (6×6×6 k-mesh, light settings) to 2.6 min (6×6×6 k-mesh, spin-polarised, light settings) on 4 vCPUs, summing to 7.3 min.", "The learned potential PET-OMat, finite-difference Hessian to precondition DFT's relaxation (6 atoms): 9 s on 4 vCPUs (AMD EPYC).", "VASP, SCAN relaxation (6 atoms, 6×6×6 k-mesh, 3 steps): 4.0 min on 4 vCPUs (AMD EPYC).", "VASP, SCAN single point with band energies (6 atoms, 432 k-points, bands at 45 k-points): 4.3 min on 4 vCPUs (AMD EPYC).", "Together these used 63 vCPU-minutes."]}}